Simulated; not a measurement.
{"material": "amorphous SiO₂/largely crystalline HfO₂ with an oxide layer of 75% Sc and 25% V", "family": "dipole layers between amorphous silica and largely crystalline hafnia", "design": {"dopant": "V", "codopant": "Sc", "share": 75}, "added_cations_1e14_per_cm2": {"Sc": 5.44, "V": 1.81}, "method": "Learned potentials made this structure. NEP89 quenched the two films, and PET-MAD relaxed them, and then, with every mass set to 25 u, melted the middle of the stack at 5000 K, held it at 3200 K for 4.5 ps, cooled it to 1400 K in 9 ps and then to 100 K, and relaxed it. r²SCAN at 500 eV (PAW, Γ point, dipole correction) then relaxed it for up to 12 steps, towards 0.12 eV/Å. Atoms tagged 0 stayed where the potentials put them, and those tagged 2 moved as one body. The undoped stacks' and crystalline oxides' values were calculated beforehand in the DFT code, with the same PAW files. A threshold shift is the vacuum step of a blank, which is the same stack with a layer of HfO₂, less this stack's.", "check_against_measurements": "This method missed its check: for six elements, differences between mean shifts were 0.32 V off, where 0.25 was allowed and predicting no change gives 0.44. That supports a large change's direction, and not its size. The other quantities are unchecked. Measured with Sc alone, in other stacks: −0.05 V for a whole film of its oxide, with fixed charge taken out (Adachi et al., ECS Transactions 11(4), 157, 2007). No measured shift was compared for V.", "limits": "There is no silicon channel, gate metal or fixed charge, and the layer was put at the interface by hand. The potentials have no explicit long-range electrostatics. PET-MAD's energies favour large dipoles more than r²SCAN's do, so it probably exaggerates differences between layers. The slab's free faces can set its gap. The melt's height is fixed by an assumed volume for each oxide, which the added thickness mostly repeats.", "note": "This is one small glass. Its step scatters from glass to glass by 0.6 to 1.2 V, depending on the layer, so only the mean of many is a prediction. A state's shares are as the DFT code divides it among the atoms, and another division would give other shares.", "zero_of_the_shifts": "The blank only adds HfO₂ to HfO₂, which should shift nothing, yet its vacuum step lies 0.26 ± 0.05 V from that of the stack with no layer, for an unknown cause. So the zero of these shifts is unsure by about that much, and those from the blank were mostly more negative than the measured ones. This layer's mean shift is negative from the blank and positive from the stack with no layer, so the calculation doesn't show which way it moves a threshold.", "threshold_shift_of_all_cells_V": {"mean": -0.195, "standard_error": 0.083, "cells": 126, "mean_from_the_stack_with_no_layer": 0.074}, "r2SCAN": {"vacuum_step_hafnia_less_silica_eV": 0.211, "slab_gap_eV": 2.25, "highest_filled_state_shares": {"Si": 0.0, "O": 0.96, "Hf": 0.04, "V": 0.0, "Sc": 0.0}, "lowest_empty_state_shares": {"Si": 0.0, "O": 0.28, "Hf": 0.02, "V": 0.67, "Sc": 0.03}, "threshold_shift_V": -1.173, "largest_force_left_eV_per_angstrom": 0.066, "dopants": {"Sc": {"effective_coordination_number": 4.91, "oxygen_bond_angstrom": 2.089, "share_of_its_oxygens_on_Si": 0.27, "share_of_its_oxygens_on_Hf": 0.68}, "V": {"effective_coordination_number": 3.85, "oxygen_bond_angstrom": 1.706, "share_of_its_oxygens_on_Si": 0.0, "share_of_its_oxygens_on_Hf": 0.62}}, "Si_O_Si_bridges": 45, "oxygens_on_one_Si": 6, "O_O_bonds": 0}, "structure_from_the_learned_potentials": {"cell_angstrom": [10.5, 10.5, 29.0], "elements": "Si O Si O O Si Si O Si O O O O Si O Si O O O O Si O Si O O Si Si Si O O O O Si O O Si O O O Si O O O Si O Si O O O O O O O Si Si O O O O O O O Si Si Si O Si O O Si O O Hf Hf Hf Hf Hf O O O Hf Hf O Hf Hf O O O O O O Hf O O O O O O Hf Hf O Hf O O O O O O Hf O O O Hf O Hf O Hf Hf O O O O O Hf O Hf O O O O O Hf Hf O Hf Hf O O O O O O O O V O O Sc Sc O V O O Sc O Sc O O Sc O O O Sc O O O", "tags": "1111001010010000000001011110000101010010101000101011001100011111111100112221222221112211211212121111121211121212221211212212121212211221211121221111111111111111111111", "positions_angstrom": [[7.146, 4.792, 9.019], [4.594, 2.756, 11.854], [0.534, 2.234, 11.183], [10.054, 1.949, 12.431], [0.617, 8.298, 5.705], [5.634, 7.336, 8.386], [5.395, 4.111, 11.394], [6.863, 6.361, 8.836], [8.747, 9.51, 10.967], [8.092, 10.269, 7.782], [0.619, 5.64, 5.841], [4.822, 7.625, 9.755], [3.835, 1.949, 5.215], [0.667, 4.243, 6.671], [4.625, 6.351, 7.56], [8.202, 0.136, 6.187], [4.425, 3.103, 7.457], [7.179, 9.641, 5.375], [0.771, 4.534, 8.27], [8.822, 2.155, 8.416], [4.677, 1.736, 8.295], [5.909, 4.102, 9.864], [8.435, 2.931, 7.049], [2.053, 9.572, 10.098], [6.418, 4.279, 12.611], [3.775, 6.767, 10.66], [3.535, 1.653, 11.234], [1.352, 7.004, 6.301], [7.817, 1.752, 6.064], [5.42, 7.312, 5.214], [9.778, 3.491, 6.349], [9.98, 9.226, 9.985], [3.579, 0.453, 5.858], [9.356, 0.742, 14.622], [2.006, 3.444, 6.239], [2.577, 9.38, 11.645], [9.753, 10.49, 5.707], [1.272, 7.04, 7.935], [3.66, 0.13, 11.787], [5.799, 8.831, 5.78], [2.082, 2.939, 15.291], [2.869, 7.014, 5.753], [0.194, 3.775, 10.855], [7.788, 0.97, 8.83], [6.238, 1.427, 8.619], [0.658, 9.84, 6.203], [8.441, 4.614, 9.93], [2.009, 0.063, 5.648], [0.082, 6.225, 10.116], [0.725, 9.852, 7.812], [7.881, 0.226, 10.276], [9.111, 10.087, 12.429], [3.978, 0.544, 7.436], [3.627, 3.347, 6.061], [8.55, 7.097, 12.662], [0.429, 1.163, 9.942], [5.976, 8.555, 7.373], [4.214, 4.76, 5.462], [7.401, 4.099, 7.572], [3.213, 7.861, 11.693], [8.176, 8.036, 11.365], [3.81, 1.773, 9.654], [9.709, 5.05, 10.808], [1.241, 5.902, 9.056], [8.857, 1.057, 13.094], [4.544, 5.59, 11.602], [0.697, 10.117, 9.413], [9.204, 5.687, 12.196], [4.566, 9.791, 5.297], [4.319, 6.324, 5.957], [7.389, 1.616, 12.964], [2.679, 5.915, 9.826], [6.904, 4.535, 22.254], [9.491, 2.782, 23.353], [4.241, 9.784, 23.346], [2.456, 7.529, 17.128], [9.494, 9.782, 23.35], [8.344, 1.035, 23.778], [5.495, 6.283, 21.77], [2.773, 6.284, 21.965], [1.657, 4.535, 22.257], [4.382, 6.195, 19.884], [8.436, 9.962, 18.518], [0.267, 5.58, 19.153], [9.49, 6.281, 23.352], [5.535, 4.538, 23.729], [9.496, 9.159, 16.138], [1.554, 4.537, 20.256], [0.285, 8.037, 23.719], [4.438, 9.329, 19.327], [5.074, 4.312, 14.833], [1.658, 8.035, 22.249], [4.354, 1.377, 14.659], [8.343, 4.535, 23.781], [1.5, 0.414, 15.039], [0.284, 4.53, 23.727], [0.698, 6.36, 17.366], [7.384, 5.345, 16.08], [9.782, 8.655, 18.083], [2.445, 2.919, 19.464], [1.396, 9.417, 12.719], [6.906, 8.03, 22.251], [2.74, 6.927, 19.156], [2.77, 2.787, 21.969], [1.796, 1.06, 19.982], [6.2, 3.595, 17.728], [5.645, 6.355, 18.366], [0.246, 2.777, 21.771], [5.766, 2.894, 19.569], [8.025, 6.281, 21.959], [8.174, 7.381, 17.513], [5.492, 2.793, 21.77], [6.908, 1.035, 22.251], [2.77, 9.786, 21.958], [6.384, 9.888, 19.359], [5.534, 1.036, 23.718], [0.367, 9.178, 14.444], [2.959, 10.425, 18.749], [8.344, 8.028, 23.778], [6.752, 4.674, 20.16], [8.02, 2.786, 21.964], [3.094, 8.039, 23.776], [3.919, 8.92, 16.666], [4.241, 2.786, 23.355], [9.284, 1.751, 17.155], [1.655, 1.034, 22.251], [7.211, 2.171, 15.672], [3.094, 1.033, 23.777], [1.414, 3.642, 17.924], [0.243, 9.786, 21.765], [5.535, 8.035, 23.722], [7.883, 0.376, 16.539], [5.418, 5.13, 16.656], [3.094, 4.538, 23.786], [4.243, 6.285, 23.355], [7.688, 6.331, 19.192], [5.493, 9.78, 21.762], [1.388, 9.146, 18.155], [4.085, 4.27, 19.649], [6.204, 0.21, 17.571], [0.25, 6.28, 21.772], [2.932, 1.154, 17.128], [0.284, 1.03, 23.725], [8.017, 9.782, 21.969], [5.153, 8.696, 15.43], [6.762, 1.198, 20.128], [7.197, 6.85, 13.505], [6.051, 2.542, 14.12], [5.535, 5.824, 13.622], [2.079, 2.206, 11.655], [2.869, 1.42, 15.449], [6.907, 7.986, 20.109], [4.525, 8.916, 13.987], [7.926, 7.404, 15.53], [4.134, 1.757, 19.242], [8.307, 3.666, 16.832], [1.524, 7.978, 15.386], [10.077, 3.925, 15.748], [1.441, 4.669, 16.293], [9.646, 7.207, 19.548], [9.455, 7.729, 13.868], [9.051, 4.767, 18.626], [0.057, 2.012, 15.704], [5.52, 6.963, 15.468], [6.87, 9.251, 15.44], [3.294, 5.712, 16.602]]}, "structure_after_r2SCAN": {"cell_angstrom": [10.5, 10.5, 29.0], "elements": "Si O Si O O Si Si O Si O O O O Si O Si O O O O Si O Si O O Si Si Si O O O O Si O O Si O O O Si O O O Si O Si O O O O O O O Si Si O O O O O O O Si Si Si O Si O O Si O O Hf Hf Hf Hf Hf O O O Hf Hf O Hf Hf O O O O O O Hf O O O O O O Hf Hf O Hf O O O O O O Hf O O O Hf O Hf O Hf Hf O O O O O Hf O Hf O O O O O Hf Hf O Hf Hf O O O O O O O O V O O Sc Sc O V O O Sc O Sc O O Sc O O O Sc O O O", "tags": "1111001010010000000001011110000101010010101000101011001100011111111100112221222221112211211212121111121211121212221211212212121212211221211121221111111111111111111111", "positions_angstrom": [[7.171, 4.798, 9.034], [4.588, 2.868, 11.844], [0.578, 2.304, 11.111], [10.016, 2.017, 12.28], [0.617, 8.298, 5.705], [5.634, 7.336, 8.386], [5.414, 4.204, 11.413], [6.863, 6.361, 8.836], [8.794, 9.575, 11.015], [8.092, 10.269, 7.782], [0.619, 5.64, 5.841], [4.812, 7.664, 9.733], [3.835, 1.949, 5.215], [0.667, 4.243, 6.671], [4.625, 6.351, 7.56], [8.202, 0.136, 6.187], [4.425, 3.103, 7.457], [7.179, 9.641, 5.375], [0.771, 4.534, 8.27], [8.822, 2.155, 8.416], [4.677, 1.736, 8.295], [5.94, 4.126, 9.884], [8.435, 2.931, 7.049], [2.124, 9.659, 10.064], [6.441, 4.424, 12.612], [3.764, 6.824, 10.658], [3.574, 1.725, 11.24], [1.352, 7.004, 6.301], [7.817, 1.752, 6.064], [5.42, 7.312, 5.214], [9.778, 3.491, 6.349], [10.057, 9.35, 10.058], [3.579, 0.453, 5.858], [9.389, 1.038, 14.576], [2.006, 3.444, 6.239], [2.625, 9.474, 11.625], [9.753, 10.49, 5.707], [1.272, 7.04, 7.935], [3.727, 0.201, 11.772], [5.799, 8.831, 5.78], [2.189, 3.214, 15.462], [2.869, 7.014, 5.753], [0.277, 3.865, 10.823], [7.788, 0.97, 8.83], [6.238, 1.427, 8.619], [0.658, 9.84, 6.203], [8.471, 4.654, 9.952], [2.009, 0.063, 5.648], [0.074, 6.286, 10.085], [0.725, 9.852, 7.812], [7.889, 0.231, 10.271], [9.05, 10.184, 12.484], [3.978, 0.544, 7.436], [3.627, 3.347, 6.061], [8.711, 7.171, 12.713], [0.516, 1.27, 9.837], [5.976, 8.555, 7.373], [4.214, 4.76, 5.462], [7.401, 4.099, 7.572], [3.207, 7.93, 11.677], [8.32, 8.062, 11.384], [3.821, 1.816, 9.652], [9.746, 5.107, 10.821], [1.242, 5.907, 9.058], [8.834, 1.198, 13.058], [4.561, 5.677, 11.587], [0.756, 10.194, 9.402], [9.328, 5.736, 12.24], [4.566, 9.791, 5.297], [4.319, 6.324, 5.957], [7.373, 1.778, 12.949], [2.675, 5.942, 9.837], [6.991, 5.091, 22.387], [9.579, 3.338, 23.486], [4.328, 10.34, 23.478], [2.685, 7.888, 17.223], [9.581, 10.337, 23.483], [8.432, 1.591, 23.911], [5.582, 6.839, 21.903], [2.86, 6.84, 22.098], [1.745, 5.091, 22.39], [4.723, 6.693, 19.961], [8.64, 10.288, 18.532], [0.335, 5.898, 19.169], [9.578, 6.836, 23.485], [5.622, 5.093, 23.862], [9.682, 9.516, 16.133], [1.678, 5.139, 20.385], [0.372, 8.593, 23.852], [4.603, 9.937, 19.364], [5.211, 4.584, 14.88], [1.745, 8.591, 22.382], [4.414, 1.638, 14.613], [8.43, 5.091, 23.914], [1.556, 0.728, 14.973], [0.371, 5.086, 23.86], [0.887, 6.76, 17.46], [7.538, 5.614, 16.122], [9.995, 8.994, 18.074], [2.553, 3.468, 19.695], [1.434, 9.568, 12.678], [6.994, 8.586, 22.384], [3.138, 7.454, 19.174], [2.858, 3.343, 22.102], [1.913, 1.594, 20.141], [6.349, 3.961, 17.834], [5.859, 6.75, 18.313], [0.333, 3.333, 21.904], [5.832, 3.398, 19.688], [8.112, 6.837, 22.092], [8.361, 7.732, 17.495], [5.579, 3.349, 21.902], [6.995, 1.591, 22.384], [2.858, 10.341, 22.09], [6.575, 10.377, 19.402], [5.621, 1.592, 23.851], [0.505, 9.391, 14.482], [3.038, 10.925, 18.912], [8.432, 8.583, 23.911], [6.786, 5.245, 20.26], [8.107, 3.342, 22.097], [3.181, 8.594, 23.909], [4.172, 9.137, 16.565], [4.328, 3.342, 23.488], [9.486, 2.052, 17.081], [1.742, 1.59, 22.384], [7.351, 2.489, 15.701], [3.181, 1.589, 23.909], [1.477, 4.124, 18.131], [0.33, 10.342, 21.898], [5.622, 8.591, 23.855], [8.078, 0.649, 16.522], [5.561, 5.447, 16.708], [3.181, 5.094, 23.919], [4.33, 6.841, 23.488], [7.825, 6.787, 19.214], [5.581, 10.336, 21.895], [1.578, 9.534, 18.223], [4.21, 4.791, 19.805], [6.425, 0.572, 17.585], [0.337, 6.836, 21.905], [3.143, 1.256, 17.076], [0.372, 1.586, 23.858], [8.104, 10.338, 22.102], [5.348, 8.925, 15.322], [6.829, 1.697, 20.213], [7.344, 6.934, 13.52], [6.152, 2.785, 14.188], [5.609, 6.038, 13.618], [2.098, 2.241, 11.652], [2.959, 1.663, 15.457], [6.939, 8.408, 20.164], [4.718, 9.02, 13.851], [8.031, 7.593, 15.544], [4.175, 2.325, 19.195], [8.443, 3.966, 16.912], [1.698, 8.289, 15.434], [10.23, 4.292, 15.81], [1.582, 5.003, 16.398], [9.773, 7.581, 19.566], [9.613, 7.848, 13.898], [9.095, 5.116, 18.682], [0.134, 2.367, 15.552], [5.728, 7.2, 15.444], [7.041, 9.517, 15.398], [3.446, 6.029, 16.659]]}, "run_times": ["melt and quench of 2 cells with the learned potential PET-MAD, 64 runs (166 atoms): 2,687 to 6,491 s each on 4 vCPUs (AMD EPYC, Intel Xeon).", "r²SCAN relaxation, 128 runs (166 atoms): 112 to 1,077 s each on 16 vCPUs (AMD EPYC, Intel Xeon).", "HSE06 single point, 4 runs (166 atoms): 555 to 1,062 s each on 16 vCPUs (AMD EPYC, Intel Xeon)."]}